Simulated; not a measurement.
{"formula": "TeO2", "space_group": "Fdd2", "property": "point defect", "of": {"defect": "Al on Te's site"}, "method": {"name": "HSE06 supercell at one k-point, with the atoms held where r²SCAN left them after a search in PBEsol, and corrected for its size", "program": "VASP 6.6.1, with our DFT code for the band gap and the permittivities, and pydefect 0.10.1 for the correction"}, "notes": ["Charges from −1 to −3 were calculated, in a supercell of 54 atoms whose images lie 10.0 Å apart. There, at one mean-value k-point, away from Γ, VASP relaxed ten defect structures with PBEsol, and then, with r²SCAN, the best at each charge that the defect held. A relaxation stops, often at its first step in the second functional, once it is predicted to gain under 4 meV more in the first or 8 meV in the second, and that gain is counted. One that runs out of steps may have up to 50 meV left. The size correction (after Kumagai and Oba) uses a static permittivity of 5 to 28 by axis.", "Only the nearest neighbours are listed, so longer bonds may be left out.", "The remaining notes are on the crystal's structure and ground state.", "The gap in r²SCAN is typically 20 to 30% too narrow, by our tests."], "caution": "Some of these results are doubtful; see the notes after them.", "structure": {"cell": {"a": 8.207, "b": 10.389, "c": 4.496}, "sites": [["Te", "8a", 0, 0, 0], ["O", "16b", 0.1015, 0.1879, 0.9641]], "relaxed_in": "r²SCAN", "starting_structure": "a calculated one from the Alexandria database"}, "values": {"host_band_gap_eV": 4.4, "stable_charges": null, "transition_levels": [{"charges": "0/-1", "above_valence_band_eV": null, "below_conduction_band_eV": null}, {"charges": "-1/-3", "above_valence_band_eV": 3.5, "below_conduction_band_eV": 0.9}]}, "ground_state": {"method": "r²SCAN", "program": "our DFT code", "energy_above_hull_meV_per_atom": 15, "magnetic_order": "none"}, "notes_on_the_results": {"notes": ["VASP then ran HSE06 on three of the defect's structures and on the perfect cell, with the atoms held. Those are the states that were stable in r²SCAN or might become so, and the hybrid hasn't tested any other charge. The valence-band top is the perfect cell's highest level, moved by r²SCAN's step from its k-point to the true top, and the gap of 4.4 eV is HSE06's by our DFT code. These values leave out spin–orbit coupling, which narrows the ground state's gap by 0.04 eV.", "The study in r²SCAN has these doubts. No charge more positive than −1 was calculated. The defect may rearrange again to take more carriers, so which of those are stable isn't known. The hybrid ran only on its structures, so a level beside a charge of 0 isn't settled here either.", "As the Fermi level rises through the gap, the defect's charge seems to go from 0 to −1, then −3. (0/−1) isn't settled: at a charge of 0, its hole might trap itself in so polar a crystal, and no distortion that would trap it was calculated. (−1/−3) lies 3.50 eV above the valence-band top and 0.90 eV below the conduction-band bottom. It takes more than one electron at once (negative U), and there the charge −2 lies 0.52 eV higher. It isn't known whether the defect can turn positive.", "Counting from the valence-band top, the study from r²SCAN's energies, in the same gap, has (0/−1) not settled; (−1/−3) at 3.43 eV. Not all of that study's levels are settled.", "At a charge of −3, it has 4 O at 1.74 to 1.77 Å, where Te had 4 O at 1.89 to 2.13 Å, and lies 0.6 Å off the site, and one O atom has moved 1.7 Å off its site. At a charge of −1, it has 4 O at 1.74 to 1.79 Å, where Te had 4 O at 1.89 to 2.13 Å, and lies 0.5 Å off the site.", "At a charge of −3, HSE06 leaves a force of 0.8 eV/Å, net of any in the perfect cell, on an atom, so that state might gain up to some tenths of an eV by relaxing.", "HSE06 often makes so wide a gap too narrow, by a few tenths of an eV or, in the widest, by over 2 eV, so levels may lie further from one edge or both than is given, and one just inside the true gap may be missed.", "The remaining notes are on the crystal's structure and ground state.", "The crystal lies 15 meV per atom above another structure of this formula, a measured one (COD 1520934) in space group P2_12_12_1.", "Another structure of this formula, a measured one (COD 1530871) in space group P4_32_12, lies 14 meV per atom below the crystal."], "on_the_method": {"known_error": "Only two deep acceptors' levels were checked, which were 0.06 and 0.13 eV deeper than measured."}}, "run_times": {"this_property": ["Our DFT code, r²SCAN single point (6 atoms, 5×5×5 k-mesh): 5 s on 4 vCPUs (AMD EPYC).", "Our DFT code, HSE06 single point with band energies (6 atoms, 75 k-points, bands at 3 k-points): 23 s on 16 vCPUs (AMD EPYC).", "Our DFT code, r²SCAN single point with band energies (6 atoms, 7×7×7 k-mesh, bands at 4 k-points): 8 s on 4 vCPUs (AMD EPYC).", "Our DFT code, r²SCAN DFPT Γ-point phonons, permittivity and Born charges with their ground state (6 atoms, 5×5×5 k-mesh, further k-points of its own for the field's response): 11 s on 16 vCPUs (AMD EPYC).", "pydefect, finite-size charge corrections, 16 runs: 2 to 3 s each on 4 vCPUs, summing to 34 s.", "Its runs, timed or not, include those on the perfect crystal, and the semilocal search for the defect's structures."]}}